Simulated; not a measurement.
{"formula": "BaSrHg2Pb2", "space_group": "P3m1", "property": "relaxed structure and formation energy", "method": {"name": "r²SCAN", "program": "our DFT code", "known_error": "On alloys and other crystals with few anions or none in our tests, it missed measured formation enthalpies by 0.05 eV per atom and volumes by 1.5% on average. Its competing phases and elements may have used any of our builds. Put on one zero, their energies agreed within 0.13 meV per atom in nine of ten, but about one magnetic run in fifty ended in another state."}, "notes": ["A learned potential took the relaxation's first steps, and DFT finished it. No distortion of lower symmetry was looked for, except any that an order of spins or orbitals brings, so the crystal may be unstable against one.", "The hull is built from a list of measured and predicted phases of these elements, in the same method. Most of those were relaxed by a learned potential and then loosely by DFT, which in a few left the potential's cell as it was.", "Without spin–orbit coupling, which lowers free atoms of Tl, Pb, Bi and Po, the cohesive energy is too high.", "The states at the Fermi level are averaged over about 0.1 eV.", "A label such as Hg1 counts that element's sites, in the structure's order.", "Our list of phases has no other structure of this formula, so none was compared."], "values": {"formation_energy_eV_per_atom": -0.62, "energy_above_hull_meV_per_atom": 0, "cohesive_energy_eV_per_atom": 2.35, "band_gap_eV": 0.0, "states_at_fermi_level_per_eV_per_atom": 0.1, "unenhanced_sommerfeld_coefficient_mJ_per_K2_per_mol_of_atoms": 0.23, "density_g_per_cm3": 8.93, "volume_Å3_per_atom": 32.26, "magnetic_order": "none", "formation_energy_with_spin_orbit_eV_per_atom": -0.667, "band_gap_with_spin_orbit_eV": 0.0, "states_at_fermi_level_with_spin_orbit_per_eV_per_atom": 0.12, "dimensions_of_bonding": 3, "is_polar": true, "nearest_neighbours_Å": {"Hg–Pb": 3.01, "Sr–Hg": 3.35, "Ba–Pb": 3.51}, "neighbours": {"Ba": "6 Pb (3 at 3.51 and 3 at 3.89 Å) and 6 Hg (3 at 3.52 and 3 at 3.97 Å)", "Sr": "6 Hg (3 at 3.35 and 3 at 3.81 Å) and 6 Pb (3 at 3.45 and 3 at 3.76 Å)", "Hg1": "4 Pb (3 at 3.04 and 1 at 3.40 Å), 3 Sr at 3.35 Å and 3 Ba at 3.97 Å", "Hg2": "3 Pb at 3.01 Å, 3 Ba at 3.52 Å and 3 Sr at 3.81 Å", "Pb1": "4 Hg (3 at 3.01 and 1 at 3.40 Å), 3 Sr at 3.45 Å and 3 Ba at 3.89 Å", "Pb2": "3 Hg at 3.04 Å, 3 Ba at 3.51 Å and 3 Sr at 3.76 Å"}, "lowest_mixture_of_other_formulas": [{"formula": "BaHgPb", "space_group": "P6_3mc", "share_of_atoms": 0.5, "formation_energy_eV_per_atom": -0.648, "structure_is_by_analogy": true}, {"formula": "SrHgPb", "space_group": "P6_3mc", "share_of_atoms": 0.5, "formation_energy_eV_per_atom": -0.59, "structure_is_from": "the Materials Project"}], "energy_above_that_mixture_meV_per_atom": -1}, "structure": {"cell": {"a": 5.1, "c": 8.593}, "sites": [["Ba", "1a", 0, 0, 0], ["Sr", "1a", 0, 0, 0.4949], ["Hg", "1b", "1/3", "2/3", 0.3092], ["Hg", "1c", "2/3", "1/3", 0.7765], ["Pb", "1b", "1/3", "2/3", 0.7044], ["Pb", "1c", "2/3", "1/3", 0.2223]], "relaxed_in": "r²SCAN", "before_relaxation": {"source": "a calculated one from the Open Quantum Materials Database", "space_group": "P3m1", "cell": {"a": 5.159, "c": 8.296}, "sites": [["Ba", "1a", 0, 0, 0], ["Sr", "1a", 0, 0, 0.4964], ["Hg", "1b", "1/3", "2/3", 0.311], ["Hg", "1c", "2/3", "1/3", 0.7863], ["Pb", "1b", "1/3", "2/3", 0.705], ["Pb", "1c", "2/3", "1/3", 0.2215]]}}, "notes_on_the_results": {"notes": ["The values with spin–orbit coupling rest on a further run, with no atom moved. All the others leave it out. In our tests on six compounds, our DFT code and VASP differed by 0.01 eV per atom on average in the coupling's effect on the formation energy. The coupling's change in the states at the Fermi level is only rough, above all near a band's edge, since its tetrahedra aren't corrected for the bands' curvature.", "The formation energy is relative to bcc Ba, fcc Sr (ferromagnetic in r²SCAN, unlike the real metal; the moments lower that metal by about 8 meV per Sr atom), solid Hg and fcc Pb.", "No lower state came from starting with parallel spins.", "Its electrons could fill whole bands, but these overlap the next by at least 0.83 eV."]}, "run_times": {"relaxation_and_ground_state": ["The learned potential PET-MAD, first guess at the structure, which DFT may not use (6 atoms): 16 s on 4 vCPUs (AMD EPYC).", "Our DFT code, r²SCAN single point, 5 runs (6 atoms): from 13 s (196 k-points, light settings) to 35 s (576 k-points) on 4 vCPUs (Intel Xeon), summing to 1.7 min.", "Our DFT code, r²SCAN relaxation (6 atoms, 243 k-points, 5 steps): 36 s on 4 vCPUs (Intel Xeon).", "Our DFT code, r²SCAN single point with band energies (6 atoms, 288 k-points, bands at 173 k-points): 25 s on 16 vCPUs (Intel Xeon).", "Our DFT code, r²SCAN single point with density of states (6 atoms, 144 k-points, 1,152-point k-mesh for the density of states): 31 s on 4 vCPUs (Intel Xeon).", "Our DFT code, r²SCAN+SOC single point with density of states (6 atoms, 144 k-points, 1,152-point k-mesh for the density of states): 25 s on 16 vCPUs (Intel Xeon).", "Together these used 26 vCPU-minutes."]}}